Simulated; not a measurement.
{"formula": "KPtPaS3", "space_group": "Cmcm", "property": "Bader charges", "method": {"name": "r²SCAN, with Bader's analysis of the density", "program": "our DFT code", "known_error": "In our tests on over 100 crystals, our DFT code's and VASP's mean charges of an element differed by 0.01 e in the median, and by about 0.3 e at most, in perchlorates, where our DFT code's match a calculation with all the electrons."}, "notes": ["Sites are numbered by element in the order of the structure's list, and are given only where an element's atoms differ by 0.05 e or more.", "A Bader charge is not an oxidation state: in a salt it's usually smaller, and in an alloy it also counts how the atoms share the space.", "Our own script averages the atoms' charges, and gives any maximum of the density on a bond between two like atoms of a non-metal or metalloid to those atoms.", "The values leave out spin–orbit coupling.", "The remaining notes are on the crystal's structure and ground state.", "Few compounds of Pa have been made, so a missing competing phase is likelier than usual.", "The ground state's two gaps alone don't show whether spin–orbit coupling has inverted the bands.", "With spin–orbit coupling a gap in r²SCAN is usually too narrow, unless the bands are inverted, so it needn't be nearer the real one than the gap without."], "values": {"mean_charges_e": {"K": 0.84, "Pt": -0.25, "Pa": 2.22, "S": -0.93}, "charges_of_unlike_sites_e": {"S1": -0.85, "S2": -0.97}, "mean_basin_volumes_Å3": {"K": 20.7, "Pt": 21.4, "Pa": 18.6, "S": 27.0}}, "structure": {"cell": {"a": 3.979, "b": 14.085, "c": 10.113}, "sites": [["K", "4c", 0, 0.2529, 0.25], ["Pt", "4c", 0, 0.5319, 0.25], ["Pa", "4a", 0, 0, 0], ["S", "4c", 0, 0.9322, 0.25], ["S", "8f", 0, 0.3734, 0.5519]], "relaxed_in": "r²SCAN", "starting_structure": "a calculated one from the Alexandria database"}, "ground_state": {"method": "r²SCAN", "program": "our DFT code", "energy_above_hull_meV_per_atom": 23, "magnetic_order": "none"}, "notes_on_the_results": {"notes": ["The remaining notes are on the crystal's structure and ground state.", "At its size, the gap in r²SCAN is typically 20 to 40% too narrow, by our tests, and can be under half the real one."]}, "run_times": {"this_property": ["Our DFT code, r²SCAN single point with Bader charges (12 atoms, 144 k-points): 47 s on 4 vCPUs (Intel Xeon)."]}}